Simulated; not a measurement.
{"formula": "Mg3Pd3Au2", "space_group": "Pmmm", "property": "relaxed structure and formation energy", "method": {"name": "r²SCAN", "program": "dft", "known_error": "On alloys and other crystals with few anions or none in our tests, it missed measured formation enthalpies by 0.05 eV per atom and volumes by 1.5% on average. Its competing phases and elements may have used one too. Put on one zero, their energies agreed within 0.13 meV per atom in nine of ten, but about one magnetic run in fifty ended in another state."}, "notes": ["A learned potential took the relaxation's first steps, and DFT finished it. No distortion of lower symmetry was looked for, except any that an order of spins or orbitals brings, so the crystal may be unstable against one.", "The values with spin–orbit coupling rest on a further run, with no atom moved. All the others leave it out.", "The hull is built from a list of measured and predicted phases of these elements, in the same method. Most of those were relaxed by a learned potential and then loosely by DFT, which in a few left the potential's cell as it was.", "In our tests the cohesive energies of 22 transition metals missed by 0.4 eV per atom on average, and a compound carries its elements' errors in proportion.", "The states at the Fermi level are averaged over about 0.1 eV.", "A label such as Mg1 counts that element's sites, in the structure's order.", "Our list of phases has no other structure of this formula, so none was compared."], "values": {"formation_energy_eV_per_atom": -0.616, "energy_above_hull_meV_per_atom": 11, "cohesive_energy_eV_per_atom": 3.65, "band_gap_eV": 0.0, "states_at_fermi_level_per_eV_per_atom": 0.22, "unenhanced_sommerfeld_coefficient_mJ_per_K2_per_mol_of_atoms": 0.51, "density_g_per_cm3": 10.11, "volume_Å3_per_atom": 16.14, "magnetic_order": "none", "formation_energy_with_spin_orbit_eV_per_atom": -0.622, "band_gap_with_spin_orbit_eV": 0.0, "states_at_fermi_level_with_spin_orbit_per_eV_per_atom": 0.22, "dimensions_of_bonding": 3, "is_polar": false, "nearest_neighbours_Å": {"Mg–Pd": 2.67, "Mg–Au": 2.8}, "neighbours": {"Mg1": "4 Au at 2.80 Å, 4 Pd at 2.83 Å and 4 Mg at 3.01 Å [cuboctahedron]", "Mg2": "6 Pd (2 at 2.67, 2 at 2.75 and 2 at 2.95 Å), 4 Au at 2.84 Å and 2 Mg at 3.01 Å [cuboctahedron]", "Pd1": "4 Mg at 2.75 Å, 4 Au at 2.81 Å and 4 Pd at 2.83 Å [cuboctahedron]", "Pd2": "8 Mg (4 at 2.83 and 4 at 2.95 Å) and 4 Au at 2.87 Å [cuboctahedron]", "Pd3": "4 Mg at 2.67 Å, 4 Pd at 2.83 Å and 4 Au at 2.88 Å [cuboctahedron]", "Au": "6 Mg (2 at 2.80 and 4 at 2.84 Å) and 6 Pd (2 at 2.81, 2 at 2.87 and 2 at 2.88 Å) [cuboctahedron]"}, "shortest_distances_of_other_pairs_Å": {"Au–Au": 3.9}, "lowest_mixture_of_other_formulas": [{"formula": "MgPd", "space_group": "Pm-3m", "share_of_atoms": 0.5, "formation_energy_eV_per_atom": -0.717, "structure_is_from": "the Materials Project"}, {"formula": "MgPdAu2", "space_group": "P4/mmm", "share_of_atoms": 0.5, "formation_energy_eV_per_atom": -0.536, "structure_is_from": "Alexandria"}], "energy_above_that_mixture_meV_per_atom": 11}, "structure": {"cell": {"a": 3.901, "b": 4.106, "c": 8.063}, "sites": [["Mg", "1a", 0, 0, 0], ["Mg", "2r", 0, 0.5, 0.2738], ["Pd", "1c", 0, 0, 0.5], ["Pd", "1f", 0.5, 0.5, 0], ["Pd", "1h", 0.5, 0.5, 0.5], ["Au", "2s", 0.5, 0, 0.2495]], "relaxed_in": "r²SCAN", "before_relaxation": {"source": "a calculated one from the Alexandria database", "space_group": "Pmmm", "cell": {"a": 3.936, "b": 4.118, "c": 8.203}, "sites": [["Mg", "1a", 0, 0, 0], ["Mg", "2r", 0, 0.5, 0.2741], ["Pd", "1c", 0, 0, 0.5], ["Pd", "1f", 0.5, 0.5, 0], ["Pd", "1h", 0.5, 0.5, 0.5], ["Au", "2s", 0.5, 0, 0.2492]]}}, "notes_on_the_results": {"notes": ["The formation energy is relative to hcp Mg, fcc Pd (ferromagnetic in r²SCAN, unlike the real metal; the moments lower it by about 10 meV per atom) and fcc Au.", "The relaxed crystal is itself among the listed phases, one from Alexandria.", "No lower state came from starting with parallel spins."]}, "run_times": {"relaxation_and_ground_state": ["The learned potential PET-MAD, first guess at the structure, which DFT may not use (8 atoms): 18 s on 4 vCPUs (AMD EPYC).", "r²SCAN single point, 5 runs (8 atoms): from 8 s (252 k-points, light settings) to 28 s (252 k-points, spin-polarised, light settings) on 4 vCPUs (Intel Xeon), summing to 86 s.", "r²SCAN relaxation (8 atoms, 294 k-points, 6 steps): 12 s on 4 vCPUs (Intel Xeon 6975P-C).", "r²SCAN single point with band energies (8 atoms, 360 k-points, bands at 296 k-points): 34 s on 4 vCPUs (Intel Xeon Platinum 8375C).", "r²SCAN single point with density of states (8 atoms, 144 k-points, 1,152-point k-mesh for the density of states): 18 s on 4 vCPUs (Intel Xeon Platinum 8488C).", "r²SCAN+SOC single point with density of states (8 atoms, 144 k-points, 1,152-point k-mesh for the density of states): 47 s on 4 vCPUs (Intel Xeon 6975P-C).", "Together these used 14 vCPU-minutes."]}}